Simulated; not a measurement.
{"formula": "YIrF6", "space_group": "R-3", "property": "point defect", "of": {"defect": "Y on Ir's site"}, "method": {"name": "r²SCAN supercell at one k-point, searched from several starting structures in PBEsol, corrected for its size, and set against HSE06's band edges", "program": "VASP 6.6.1, with our DFT code for the band edges and the permittivity, and pydefect 0.10.1 for the correction"}, "notes": ["Charges from +2 to −2 were calculated, in a supercell of 48 atoms whose images lie 9.5 Å apart. There, at one mean-value k-point, away from Γ, VASP relaxed 14 defect structures with PBEsol, and then, with r²SCAN, the best at each charge that the defect held. A relaxation stops, often at its first step in the second functional, once it is predicted to gain under 4 meV more in the first or 8 meV in the second, and that gain is counted. One that runs out of steps may have up to 50 meV left. The size correction (after Kumagai and Oba) uses a static permittivity of 5.2 to 5.7 by axis.", "The band edges are HSE06's, by our DFT code, 4.5 eV apart. Aligned by the mean electrostatic potential, HSE06's valence-band top lies 1.02 eV below r²SCAN's, and its conduction-band bottom 0.69 eV above r²SCAN's, whose gap is 2.79 eV with the supercell's settings. These values leave out spin–orbit coupling, which narrows the ground state's gap by 0.36 eV. Unless it is said below, a deep level stays put while those edges move, so its depth changes by that edge's shift.", "An electron that might trap itself beside it wasn't sought. Only the nearest neighbours are listed, so longer bonds may be left out.", "The remaining notes are on the crystal's structure and ground state.", "In our tests on compounds of Rh, Ir, Pd, Pt or Au with oxygen or a halogen, the gap in r²SCAN was typically 30 to 50% narrower than HSE06's, which may itself be too wide.", "With spin–orbit coupling a gap in r²SCAN is usually too narrow, so it needn't be nearer the real one than the gap without."], "caution": "Some of these results are doubtful; see the notes after them.", "structure": {"cell": {"a": 5.279, "c": 14.838}, "sites": [["Y", "3a", 0, 0, 0], ["Ir", "3b", 0, 0, 0.5], ["F", "18f", 0.0193, 0.3719, 0.2474]], "relaxed_in": "r²SCAN", "starting_structure": "a calculated one from the Alexandria database"}, "values": {"stable_charges": null, "transition_levels": null}, "ground_state": {"method": "r²SCAN", "program": "our DFT code", "energy_above_hull_meV_per_atom": 73, "magnetic_order": "none"}, "notes_on_the_results": {"notes": ["The defect's levels aren't settled, since at a charge of +2 a run didn't finish or didn't settle.", "The study goes on without counting those runs of the defect, so none of the numbers below is settled. That leaves no calculated state at a charge of +2, though one there may be stable. It may lie far lower, so any formation energy below may be far too high, and any charge beyond those that were calculated is a guess. As the Fermi level rises through the gap, the defect's charge goes from +1 to 0. (+1/0) lies 1.20 eV above the valence-band top and 3.30 eV below the conduction-band bottom: its hole traps itself on a single Ir (one with 6 F neighbours). That comes from the closed shell's own orbital, counted from the band edge, which avoids the self-interaction that spreads such a carrier. This level moves with that edge, so HSE06's shift is no part of its depth. This study doesn't try the perfect crystal, which may trap a hole as deeply by itself.", "At a charge of 0, it has 6 F at 2.16 Å, where Ir had 6 F at 2.01 Å. At a charge of +1 the defect has the trapped hole. 80% of its orbital is on one Ir. The Ir's 6 bonds to F, of 2.02 Å, shorten by between 0.03 and 0.09 Å.", "Formation energy, not settled: 0.36 eV with the Fermi level in mid-gap (−0.84 eV at the valence-band top and 0.36 eV at the conduction-band bottom), under the conditions of growth that favour the defect most, with chemical potentials, counted from the elements at 0 K, of −11.77 eV for Y and 0.00 eV for Ir, in equilibrium with elemental Ir, solid YF₃ from the Materials Project and solid YIrF₇ (structure by analogy). Where the energy is below zero, the defect would form until it had moved the Fermi level. These energies put the crystal 73 meV per atom above its competing phases of other formulas, so it is taken as level with them, which narrows the chemical potentials' range or fixes them.", "At a charge of +1 the defect can capture an electron from the conduction-band bottom, which frees 3.30 eV. Its luminescence isn't settled, since its levels aren't, so these numbers are only for information. The atoms then move, by 2.3 amu^½ Å in mass-weighted distance, and give 1.21 eV to phonons, so the emission peaks at 2.08 eV. Of that relaxation, 0.46 eV is the correction for the cell's size, mostly for the ions' polarisation beyond it. The motion and its forces are only those within the cell. By the forces that set off that motion, the phonons' mean energy is 72 meV, and so the Huang–Rhys factor is 17. That makes the band 0.70 eV wide at half its height in the cold, and 0.74 eV at 300 K. The two states' parabolas cross 0.90 eV up, which is the classical barrier to capture without light. Any error in HSE06's gap passes into these energies.", "At a charge of +2 at least one starting structure didn't settle, or rearranged the whole cell, and is left out."], "on_the_method": {"known_error": "This sort of defect wasn't checked systematically, but donors' levels deeper than 0.1 eV were 0.4 eV from measured ones on average, and anion vacancies' 0.6 eV; formation energies were 0.5 eV off for Schottky and Frenkel pairs, nearly all in halides, and a like calculation of neutral oxygen vacancies was 0.8 eV off."}}, "run_times": {"this_property": ["Our DFT code, r²SCAN single point (8 atoms, 98 k-points): 5 s on 4 vCPUs (AMD EPYC).", "Our DFT code, HSE06 single point with band energies (8 atoms, 98 k-points, bands at 3 k-points): 31 s on 16 vCPUs (AMD EPYC).", "Our DFT code, r²SCAN single point with band energies (8 atoms, 196 k-points, bands at 4 k-points): 7 s on 4 vCPUs (AMD EPYC).", "Our DFT code, r²SCAN DFPT Γ-point phonons, permittivity and Born charges with their ground state (8 atoms, 5×5×5 k-mesh, further k-points of its own for the field's response): 17 s on 16 vCPUs (AMD EPYC).", "pydefect, finite-size charge corrections, 13 runs: 2 to 4 s each on 4 vCPUs (AMD EPYC), summing to 33 s.", "Its runs, timed or not, include those on the perfect crystal, and any on an element, but not those behind its hull of competing phases."]}}